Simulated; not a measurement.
{"formula": "La4Bi2AsP", "space_group": "P2/m", "property": "band gap", "method": {"name": "HSE06, without phonons or spin–orbit coupling, but for the values that name the coupling", "program": "dft", "known_error": "In our tests HSE06 closed several narrow gaps, of up to 0.3 eV, and an optical one of 0.75 eV. A zero can also be false where the real crystal has a lower symmetry."}, "values": {"band_gap_eV": 0.0, "band_gap_with_spin_orbit_eV": 0.0}, "structure": {"cell": {"a": 7.76, "b": 4.477, "c": 7.85, "beta": 109.23}, "sites": [["La", "2m", 0.2456, 0, 0.7292], ["La", "2n", 0.2601, 0.5, 0.2725], ["Bi", "1a", 0, 0, 0], ["Bi", "1e", 0.5, 0.5, 0], ["As", "1f", 0, 0.5, 0.5], ["P", "1g", 0.5, 0, 0.5]], "relaxed_in": "r²SCAN+rVV10", "starting_structure": "a calculated one from the Alexandria database"}, "ground_state": {"method": "r²SCAN+rVV10", "program": "dft", "energy_above_hull_meV_per_atom": 33, "band_gap_eV": 0.0, "band_gap_with_spin_orbit_eV": 0.0, "magnetic_order": "none"}, "notes_on_the_results": {"notes": ["The valence and conduction bands overlap, by at least 0.51 eV.", "When HSE06 is made self-consistent with spin–orbit coupling, any gap is still under 0.05 eV.", "The remaining notes are on the crystal's structure and ground state.", "Spin–orbit coupling takes the ground state's density of states at the Fermi level from 0.09 to 0.15 per eV per atom."]}, "run_times": {"this_property": ["HSE06 single point with band energies (8 atoms, 54 k-points, bands at 5 k-points): 28 s on 16 vCPUs (AMD EPYC).", "HSE06+SOC single point (8 atoms, 54 k-points): 3.0 min on 16 vCPUs (AMD EPYC).", "Together these used 55 vCPU-minutes."]}}